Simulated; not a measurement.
{"formula": "KNa3Cu2As2", "space_group": "Pm", "property": "effective masses", "method": {"name": "r²SCAN without spin–orbit coupling or phonons, as the bare bands' conductivity masses, averaged over each edge's carriers at 300 K", "program": "The DFT code and BoltzTraP2 26.3.1", "known_error": "In our tests against HSE06 with spin–orbit coupling, r²SCAN's mean masses were 8% off for the electrons of 12 semiconductors and 13% off for the holes of nine, which were mostly too light."}, "notes": ["A carrier's mass is the harmonic mean over directions.", "The distance to the next band is the least at one k-point, among the states within 0.1 eV of the edge.", "Coordinates of k are in the reciprocal axes of the conventional cell."], "caution": "Some of these results are doubtful; see the notes after them.", "values": {"electron_mass_mₑ": 0.27, "electron_masses_by_direction_mₑ": {"along b": 0.15, "at 2° from the normal to the ab plane": 0.37, "at 2° from a": 0.71}, "electron_density_of_states_mass_mₑ": 0.32, "effective_density_of_conduction_states_at_300_K_per_cm3": 4.6e+18, "conduction_bottom_at": "Γ", "distance_to_the_next_conduction_band_eV": 0.57, "hole_mass_mₑ": 0.85, "hole_masses_by_direction_mₑ": {"along b": 0.38, "normal to the ab plane": 1.6, "along a": 3.9}, "hole_density_of_states_mass_mₑ": 2.2, "effective_density_of_valence_states_at_300_K_per_cm3": 7.9e+19, "valence_top_at": "zone-boundary point k = (0, 0, 0.5)", "distance_to_the_next_valence_band_eV": 0.01}, "structure": {"cell": {"a": 5.634, "b": 5.35, "c": 6.162, "beta": 103.39}, "sites": [["K", "1a", 0, 0, 0], ["Na", "1a", 0.3632, 0, 0.6686], ["Na", "1b", 0.0921, 0.5, 0.3613], ["Na", "1b", 0.7348, 0.5, 0.6825], ["Cu", "2c", 0.556, 0.2532, 0.1878], ["As", "1a", 0.7969, 0, 0.4581], ["As", "1b", 0.3145, 0.5, 0.9133]], "relaxed_in": "r²SCAN", "starting_structure": "a calculated one from the Open Quantum Materials Database"}, "ground_state": {"method": "r²SCAN", "program": "dft", "energy_above_hull_meV_per_atom": 24, "magnetic_order": "none"}, "notes_on_the_results": {"notes": ["HSE06 puts the valence top at zone-boundary point k = (0.5, 0, −0.5), so the holes' masses may differ from these.", "The remaining notes are on the crystal's structure and ground state.", "At its size, the gap in r²SCAN is typically 20 to 40% too narrow, by our tests, and can be under half the real one."]}, "run_times": {"this_property": ["r²SCAN single point with band energies (8 atoms, 120 k-points, bands at 93 k-points): 16 s on 4 vCPUs (AMD EPYC).", "r²SCAN single point with band energies, 4 runs (8 atoms, 120 k-points): from 11 s to 19 s (both of those: bands at 320 k-points) on 16 vCPUs, summing to 58 s.", "BoltzTraP2, band interpolation and Boltzmann transport (8 atoms, 3 bands, 594 irreducible k-points): 8 s on 4 vCPUs (Intel Xeon).", "Together these used 17 vCPU-minutes."]}}